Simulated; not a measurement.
{"formula": "MgCd4S5", "space_group": "R3m", "property": "point defect", "of": {"defect": "In on Cd's site", "site": ["Cd", "3a", 0, 0, 0.7991]}, "method": {"name": "DD-RSH-CAM supercell at one k-point, with the atoms held where r²SCAN+rVV10 left them after a search in PBEsol, and corrected for its size", "program": "VASP 6.6.1, with our DFT code for the band gap and the permittivities, and pydefect 0.10.1 for the correction", "known_error": "Seventeen donors' levels were 0.19 eV from measured ones on average, but the six deeper than 0.1 eV were 0.4 off and the worst 1.7."}, "notes": ["Only the nearest neighbours are listed, so longer bonds may be left out.", "A shallow level's depth isn't the hybrid's own, since the model takes its mass and permittivity from the study in r²SCAN.", "The remaining notes are on the crystal's structure and ground state.", "The gap in r²SCAN+rVV10 is typically 20 to 30% too narrow, by our tests."], "values": {"host_band_gap_eV": 3.05, "stable_charges": [1, 0], "transition_levels": [{"charges": "+1/0", "above_valence_band_eV": 3.02, "below_conduction_band_eV": 0.04, "kind": "shallow donor"}]}, "structure": {"cell": {"a": 4.108, "c": 50.325}, "sites": [["Mg", "3a", 0, 0, 0], ["Cd", "3a", 0, 0, 0.2], ["Cd", "3a", 0, 0, 0.398], ["Cd", "3a", 0, 0, 0.6008], ["Cd", "3a", 0, 0, 0.7991], ["S", "3a", 0, 0, 0.1497], ["S", "3a", 0, 0, 0.3476], ["S", "3a", 0, 0, 0.5506], ["S", "3a", 0, 0, 0.7488], ["S", "3a", 0, 0, 0.9515]], "relaxed_in": "r²SCAN+rVV10", "starting_structure": "a calculated one from the Alexandria database"}, "ground_state": {"method": "r²SCAN+rVV10", "program": "our DFT code", "energy_above_hull_meV_per_atom": 16, "magnetic_order": "none"}, "notes_on_the_results": {"notes": ["Charges from +1 to −1 were calculated, in a supercell of 70 atoms whose images lie 10.9 Å apart. There, at one mean-value k-point, away from Γ, VASP relaxed ten defect structures with PBEsol, and then, with r²SCAN+rVV10, the best at each charge that the defect held. A relaxation stops, often at its first step in the second functional, once it is predicted to gain under 4 meV more in the first or 8 meV in the second, and that gain is counted. One that runs out of steps may have up to 50 meV left. The size correction (after Kumagai and Oba) uses a static permittivity of 8.2 to 8.3 by axis. Of three sites it is on the one that is lowest at a charge of +1, by 0.00 and 0.05 eV in PBEsol. Its other charges were started only there, and on another site its levels may differ. Of the four sites that Cd has, only three were calculated.", "VASP then ran DD-RSH-CAM on three of the defect's structures and on the perfect cell, with the atoms held. Those are the states that were stable in r²SCAN or might become so, and the hybrid hasn't tested any other charge. The valence-band top is the perfect cell's highest level, moved by r²SCAN's step from its k-point to the true top, and the gap of 3.1 eV is DD-RSH-CAM's by our DFT code. DD-RSH-CAM's share of exact exchange falls from 100% at short range to 20% at long range, which is the inverse of the crystal's electronic permittivity, and is half way between at 0.4 Å.", "As the Fermi level rises through the gap, the defect's charge goes from +1 to 0. (+1/0) is shallow: no deeper state of its electron was found, and a hydrogen-like model with a calculated band mass of 0.19 free-electron masses binds it by roughly 0.038 eV. No negative state was found to be stable in the gap (though the crossing (+1/−1) lies only 0.42 eV inside the conduction band).", "Counting from the valence-band top, the study from r²SCAN+rVV10's energies, in HSE06's gap of 2.4 eV, has (+1/0) shallow, about 0.038 eV from the conduction-band bottom by a hydrogen-like model.", "At a charge of +1, it has 4 S at 2.46 Å, where Cd had 4 S at 2.53 Å."]}, "run_times": {"this_property": ["Our DFT code, r²SCAN DFPT permittivity and Born charges with their ground state (10 atoms, 100 k-points, further k-points of its own for the field's response): 23 s on 16 vCPUs (AMD EPYC).", "Our DFT code, RPA@r²SCAN dielectric matrix at one q-point with its ground state (10 atoms, 4 k-points, 1,023 empty bands, 150 eV screening cutoff): 18 s on 16 vCPUs (AMD EPYC).", "Our DFT code, DD-RSH-CAM single point (10 atoms, 49 k-points): 42 s on 16 vCPUs (AMD EPYC).", "Our DFT code, r²SCAN single point, 2 runs (10 atoms): 7 s (49 k-points) and 14 s (196 k-points) on 4 vCPUs (AMD EPYC).", "Our DFT code, r²SCAN single point with band energies, 3 runs (10 atoms): from 8 s (49 k-points, bands at 3 k-points) to 14 s (49 k-points, bands at 28 k-points) on 4 vCPUs (AMD EPYC), summing to 35 s.", "Our DFT code, HSE06 single point (10 atoms, 49 k-points): 30 s on 16 vCPUs (AMD EPYC).", "Our DFT code, r²SCAN DFPT Γ-point phonons, permittivity and Born charges with their ground state (10 atoms, 100 k-points, further k-points of its own for the field's response): 67 s on 16 vCPUs (AMD EPYC).", "pydefect, finite-size charge corrections, 18 runs: 2 to 4 s each on 4 vCPUs, summing to 46 s.", "Its runs, timed or not, include those on the perfect crystal, and the semilocal search for the defect's structures."]}}